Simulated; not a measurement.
{"formula": "FeNpO4", "space_group": "P2_1/c", "property": "refractive index and optical absorption", "method": {"name": "r²SCAN+U by independent particles, moved to HSE06's gap, without excitons, local fields, phonons or spin–orbit coupling", "program": "dft", "known_error": "We have no test on magnets, and in our tests on 54 other crystals with direct gaps over 1.2 eV, it missed the refractive index measured below the gap by 3% on average."}, "notes": ["In a magnet one shift for all transitions is crude, and those within an ion's own shell, which colour many such crystals, are missing. With Np, spin–orbit coupling could lower the edge by anything from almost nothing to about 1.2 eV, and no value from this spectrum is corrected for that. If p, d or f levels of Np form a band edge, spin–orbit coupling mixes them, which can brighten a weak or forbidden transition, though not one that parity forbids, and can shrink the spread between polarisations. r²SCAN+U misplaces the f levels of Np, so the transitions from or to them are unreliable.", "Spin–orbit coupling, which is left out, splits a partly filled f shell, and may change the gap and this spectrum markedly.", "The onsets share the error of HSE06's gap. We have no test on such magnets, and in our tests on four magnetic dioxides of actinides HSE06 missed the measured gap by 0.3 eV on average.", "Coordinates of k are in the reciprocal axes of the conventional cell.", "The remaining notes are on the crystal's structure and ground state.", "A partly filled 5f shell has several states in r²SCAN, and a calculation can end in one that is up to 0.1 eV per atom above the lowest, with another gap and another ranking of the magnetic orders.", "The ground state's moments on neptunium are the spins alone, without the orbital moments that spin–orbit coupling brings. The real moments on neptunium, and their order, may be quite different, or they may vanish.", "r²SCAN puts the filled 5f levels of neptunium too high and the empty ones too low, so the real gap may be much wider than r²SCAN's, as it was by 1.5 to 2 eV in our tests of three dioxides.", "With spin–orbit coupling a gap in r²SCAN+U is usually too narrow, so it needn't be nearer the real one than the gap without.", "r²SCAN+U can choose the wrong magnetic order, or give one to a crystal that really has none."], "caution": "Some of these results are doubtful; see the notes after them.", "values": {"refractive_index_at_long_wavelengths": 2.53, "electronic_permittivity": 6.41, "refractive_index_at_589_nm": 2.63, "refractive_index_at_589_nm_by_polarisation": {"at 21° from c": 2.57, "along b": 2.62, "at 46° from a": 2.71}, "birefringence_at_long_wavelengths": 0.286, "birefringence_at_589_nm": 0.139, "abbe_number": null, "onset_of_direct_absorption_at_1_per_μm_eV": 1.38, "onset_above_band_gap_eV": 0.06, "onset_of_direct_absorption_at_10_per_μm_eV": 2.39, "direct_absorption_at_589_nm_per_μm": 2.9, "efficiency_of_an_ideal_solar_cell_0.5_μm_thick_by_direct_absorption_percent": 31.5}, "structure": {"cell": {"a": 5.689, "b": 4.946, "c": 6.064, "beta": 114.72}, "sites": [["Fe", "2a", 0, 0, 0], ["Np", "2d", 0.5, 0, 0.5], ["O", "4e", 0.1729, 0.1956, 0.3706], ["O", "4e", 0.3429, 0.7045, 0.6574]], "relaxed_in": "r²SCAN+U (U = 2.5 eV on Fe)", "starting_structure": "a calculated one from the Alexandria database"}, "ground_state": {"method": "r²SCAN+U", "program": "dft", "energy_above_hull_meV_per_atom": 92, "magnetic_order": "antiferromagnetic"}, "notes_on_the_results": {"notes": ["Every transition is moved up by 0.63 eV, which makes the least direct gap 1.34 eV, as in HSE06. The band gap in HSE06 is 1.32 eV, and without phonons nothing is absorbed between the two.", "The transition across r²SCAN+U's least direct gap, at the zone-boundary point k = (0.5, 0.5, −0.5), is weak: its Kane energy 2|p|²/m is 0.01 eV, as a mean over polarisations. No transition at that point up to 3.0 eV higher has a mean Kane energy of 1 eV.", "Some polarisation reaches 1 per μm at 1.36 eV, and at 1.48 eV all of them do, a spread of 0.12 eV. The first polarisation lies at 35° from c and the last along b, 90° apart.", "Up to 8 eV, the mean ε₂, smoothed by 0.1 eV, has 5 peaks, of which the lowest in energy and the most prominent are 2.0 at 1.7 eV, 4.5 at 2.5 eV, 4.7 at 5.7 eV and 5.0 at 6.9 eV.", "Light of 589 nm lies above the direct gap, so the index there is the real part of a complex one, which we haven't tested and which can change fast with the wavelength. The mean index rises by 0.2364 from 656 to 486 nm, for an Abbe number of 6.9, which doesn't count, since the crystal absorbs at or near those wavelengths.", "Sunlight (AM1.5G) offers 35.4 mA/cm² above the band gap of 1.32 eV, of which a film 500 nm thick on a mirror, with no reflection at its front, absorbs 33.3. With only the radiative loss of a perfect absorber with that gap, a film's efficiency would be 31.5%."]}, "run_times": {"this_property": ["HSE06 single point with band energies, 2 runs (12 atoms, 75 k-points, bands at 9 k-points, spin-polarised): 4.6 to 5.5 min each on 16 vCPUs (AMD EPYC).", "PBEsol+U single point, 2 runs (12 atoms, 3×3×3 k-mesh, spin-polarised): 14 to 20 s each on 4 vCPUs (Intel Xeon).", "PBEsol+U search for the lowest filling of the orbitals (12 atoms, 3×3×3 k-mesh, spin-polarised, light settings): 98 s on 4 vCPUs (Intel Xeon).", "r²SCAN+U single point with independent-particle optics, 2 runs (12 atoms, 240 k-points, spin-polarised): 89 s (1 k-point for the optics, 50 empty bands) and 18 min (69 empty bands, k·p interpolation between the k-points) on 16 vCPUs (Intel Xeon).", "Together these used 7.9 vCPU-hours."]}}